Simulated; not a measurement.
{"formula": "CaPd2Ga3", "space_group": "P6/mmm", "property": "electric field gradients and quadrupole couplings", "method": {"name": "r²SCAN", "program": "dft", "known_error": "In our tests on 74 crystals, 83 quadrupole couplings of various elements lay typically 10% from the measured ones, and within 25% four times in five, though small ones can be far off."}, "notes": ["The gradients are for atoms at rest. Vzz is the tensor's principal value of largest size. A coupling is the size of eQVzz/h, for the isotope's tabulated quadrupole moment Q (Stone, IAEA, INDC(NDS)-0833, 2021)."], "caution": "Some of these results are doubtful; see the notes after them.", "values": {"sites": {"Ca": {"Vzz_1e21_V_per_m2": 2.89, "asymmetry": 0.0, "isotope": "43Ca", "quadrupole_coupling_size_MHz": 2.85, "highest_NQR_line_MHz": 0.61}, "Pd": {"Vzz_1e21_V_per_m2": null}, "Ga": {"Vzz_1e21_V_per_m2": -7.72, "asymmetry": 0.48, "Vzz_axis": "along c", "isotope": "69Ga", "quadrupole_coupling_size_MHz": 31.9, "highest_NQR_line_MHz": 16.6}}}, "structure": {"cell": {"a": 5.395, "c": 4.212}, "sites": [["Ca", "1a", 0, 0, 0], ["Pd", "2c", "1/3", "2/3", 0], ["Ga", "3g", 0.5, 0, 0.5]], "relaxed_in": "r²SCAN", "starting_structure": "a calculated one from the Alexandria database"}, "ground_state": {"method": "r²SCAN", "program": "dft", "energy_above_hull_meV_per_atom": 32, "magnetic_order": "none"}, "notes_on_the_results": {"notes": ["In 10²¹ V/m², Vzz comes out as +0.13 (asymmetry 0.00) at Pd. That isn't given as a value, since it changes much with the k-points.", "By Löwdin's projections, Ga's p orbital along the axis of Vzz holds 0.91 electrons, and the two across it 0.72 each on average. These counts move charge from anions to cations, so they compare only between sites with like neighbours, and to about 0.03 electron. In our tests an imbalance of under 0.2 electron followed the gradient poorly.", "At Ca, a coarser mesh of k-points may change the gradient by up to a quarter, or by 0.04 × 10²¹ V/m² where it is small.", "The remaining notes are on the crystal's structure and ground state.", "Another structure of this formula, one built by analogy with a form of CaPd₂Al₃, in space group P6/mmm too but with its atoms arranged differently, lies 15 meV per atom below the crystal."]}, "run_times": {"this_property": ["r²SCAN single point with electric field gradients, 2 runs (6 atoms): 30 s (2,160 k-points) and 50 s (4,275 k-points) on 4 vCPUs (Intel Xeon).", "r²SCAN single point (6 atoms, 972 k-points): 15 s on 4 vCPUs (Intel Xeon).", "Together these used 6.3 vCPU-minutes."]}}